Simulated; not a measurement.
{"material": "amorphous SiO₂/largely crystalline HfO₂ with an oxide layer of 75% Sc and 25% Nb", "family": "dipole layers between amorphous silica and largely crystalline hafnia", "design": {"dopant": "Sc", "codopant": "Nb", "share": 25}, "added_cations_1e14_per_cm2": {"Nb": 1.81, "Sc": 5.44}, "method": "Learned potentials made this structure. NEP89 quenched the two films, and PET-MAD relaxed them, and then, with every mass set to 25 u, melted the middle of the stack at 5000 K, held it at 3200 K for 4.5 ps, cooled it to 1400 K in 9 ps and then to 100 K, and relaxed it. r²SCAN in our DFT code at 500 eV (PAW, Γ point, dipole correction) then relaxed it for up to 12 steps, towards 0.12 eV/Å. Atoms tagged 0 stayed where the potentials put them, and those tagged 2 moved as one body. The undoped stacks' and crystalline oxides' values were calculated beforehand in our DFT code, with the same PAW files. A threshold shift is the vacuum step of a blank, which is the same stack with a layer of HfO₂, less this stack's.", "check_against_measurements": {"summary": "This method missed its check against measured shifts twice. At first, against the stack with no layer, only three of La, Al, Y, Mg and Sc had the right sign, where four were asked. The blank was brought in after that, and Ti, Ta, Sr and three lanthanides were tried, the last with Y standing in for them in the melt. Differences between layers were then 0.32 V off (root mean square), where 0.25 was allowed and predicting no change gives 0.44. Against the blank, ten of the 11 shifts were too negative, and two of the three measured as positive weren't reproduced. The most negative shift was about twice the largest reported for it, and for the four new elements with negative measured shifts, differences were no better than predicting none. So the check supports a large change's direction, and not its size. Most measured doses are unknown, and two values are inferred from abstracts. The other elements, and the gap, thickness and energy, are unchecked.", "properties": {"threshold shift": {"bar": "missed, with differences between layers 0.32 V off, where 0.25 was allowed and predicting no change gives 0.44, and two of three measured positive shifts not reproduced", "least_change_taken_as_resolved": "0.75 V"}}}, "limits": "There is no silicon channel, gate metal or fixed charge, and the layer was put at the interface by hand. The potentials have no explicit long-range electrostatics. PET-MAD's energies favour large dipoles more than r²SCAN's do, so it probably exaggerates differences between layers. The slab's free faces can set its gap. The melt's height is fixed by an assumed volume for each oxide, which the added thickness mostly repeats.", "zero_of_the_shifts": "The blank only adds HfO₂ to HfO₂, which should shift nothing, yet its vacuum step lies 0.26 ± 0.05 V from that of the stack with no layer, for an unknown cause. So the zero of these shifts is unsure by about that much, and those from the blank were mostly more negative than the measured ones. This layer's mean shift is negative from the blank and positive from the stack with no layer, so the calculation doesn't show which way it moves a threshold.", "cells": 128, "threshold_shift_V": {"mean": -0.209, "standard_error": 0.058}, "added_thickness_angstrom": {"mean": 2.429, "standard_error": 0.023}, "slab_gap_r2SCAN_plus_HSE06_opening_eV": {"mean": 4.546, "standard_error": 0.041}, "energy_per_cation_from_crystalline_oxide_eV": {"mean": 0.171, "standard_error": 0.032}, "single_cells_shifts_V": [0.54, -0.65, 0.44, -0.53, -0.1, 0.55, 0.05, -1.1, -0.18, 0.55, -0.84, 0.0, -0.92, -1.1, -0.35, -0.41, -1.28, -0.26, -0.28, 0.07, -0.32, 0.12, -0.89, -0.54, -1.76, 0.53, -0.24, -0.89, 0.48, 0.46, 0.03, -1.13, -0.5, -1.18, 0.57, -0.48, 0.02, 0.12, -0.29, -0.16, -0.78, -0.64, 0.76, 0.15, -0.97, 0.38, 0.5, -0.03, -0.59, 0.31, -0.05, -0.82, 0.1, -0.32, 0.21, 1.22, 0.1, -0.26, 0.43, -0.65, -0.23, -0.24, 0.25, -0.5, -2.23, -0.36, -0.28, 0.65, -1.35, 0.17, -0.66, 0.98, -0.69, 0.19, 0.38, -1.16, 0.26, -0.57, -0.13, -0.64, -0.33, 0.61, -0.61, 0.57, -0.04, -0.6, -0.43, 0.55, -0.06, -0.71, 0.45, -1.47, -0.28, 0.18, -0.38, -0.18, -1.77, -0.5, 0.32, -1.02, -0.81, 0.01, 1.08, 0.03, 1.08, 0.23, -0.18, 0.06, -1.11, -0.97, 0.61, -0.38, -0.99, 0.23, 0.29, 0.0, -0.39, 0.05, -0.49, -0.44, 0.09, -0.65, 1.63, 0.33, -1.48, -0.81, -0.49, 1.32], "report": "Means over 128 cells, each ± its standard error. Learned potentials melted, quenched and relaxed them, and r²SCAN relaxed their middles further.\nThreshold shift from the blank: −0.21 ± 0.06 V. Single cells scatter by 0.66 V, with quartiles of −0.64, −0.24 and +0.23 V.\nThat is a dipole of −0.08 ± 0.02 D for each added cation, counted positive where the hafnia's side is positive.\nFrom the stack with no layer, the shift would be +0.06 ± 0.06 V. The check against measurements didn't settle which zero is better.\nFormal ionic charges on the same atoms, with no electronic screening, would give −0.84 ± 0.30 V from the blank.\nIn 4 of the cells, HSE06 at fixed atoms moves the shift by −0.02 ± 0.02 V. That isn't included.\nNo measured shift was compared for Nb.\nMeasured with Sc alone, in other stacks: −0.05 V for a whole film of its oxide, with fixed charge taken out (Adachi et al., ECS Transactions 11(4), 157, 2007).\nNb: effective coordination number 4.6, with Nb–O bonds of 1.92 Å. Of its oxygens, 24% also bind Si and 53% Hf. Its depths have a standard deviation of 1.6 Å.\nSc: effective coordination number 4.8, with Sc–O bonds of 2.07 Å. Of its oxygens, 38% also bind Si and 59% Hf. Its depths have a standard deviation of 2.0 Å.\nAgainst the stack with no layer, Si–O–Si bridges change by −2.1 ± 0.2 a cell, and oxygens on just one Si by +4.3 ± 0.3. Against the blank, whose HfO₂ itself opens about two bridges, they change by −0.0 ± 0.2 and +0.2 ± 0.3.\nThickness added to the stack with no layer: +2.43 ± 0.02 Å. The melt was held 2.43 Å taller, by an assumed 33.5 Å³ for each added cation with its oxygen, so this thickness mostly repeats an input.\nGap of the whole slab: 4.55 ± 0.04 eV, against 5.09 in the blank. It is r²SCAN's mean of 3.43 eV, plus the 1.12 eV that HSE06 adds in 4 of the cells.\nIn r²SCAN the highest filled state lies 95% on O, with 36% in the two unmelted outer layers. In r²SCAN the lowest empty state lies 53% on Nb, 33% on O, 6% on Sc, 6% on Hf, with 4% in the two unmelted outer layers. A state's shares are as our DFT code divides it among the atoms, and another division would give other shares.\nEnergy to take in a cation from Nb₂O₅ (space group 15, relaxed in r²SCAN in VASP) and Sc₂O₃ (space group 206, relaxed in r²SCAN in VASP): +0.17 ± 0.03 eV. It includes what the fast quench leaves in the glass.\nr²SCAN's root mean square force on the melted atoms was 0.15 eV/Å before it relaxed them. The largest force left in a cell has a median of 0.09 eV/Å, and is at most 1.90.", "run_times": ["melt and quench of 2 cells with the learned potential PET-MAD, 64 runs (166 atoms): 2,977 to 4,756 s each on 4 vCPUs (AMD EPYC, Intel Xeon).", "r²SCAN relaxation in our DFT code, 128 runs (166 atoms): 106 to 1,069 s each on 16 vCPUs (AMD EPYC, Intel Xeon).", "HSE06 single point in our DFT code, 4 runs (166 atoms): 467 to 502 s each on 16 vCPUs (AMD EPYC)."]}